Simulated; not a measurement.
{"formula": "Zn2(O2)(SeO4)2", "space_group": "P2_1/c", "property": "effective masses", "method": {"name": "r²SCAN without spin–orbit coupling or phonons, as the bare bands' conductivity masses, averaged over each edge's carriers at 300 K", "program": "The DFT code and BoltzTraP2 26.3.1"}, "notes": ["A carrier's mass is the harmonic mean over directions.", "The distance to the next band is the least at one k-point, among the states within 0.1 eV of the edge.", "A density-of-states mass is that of one band with both spins which would hold as many carriers.", "The moments are held in their order, which a real crystal may have lost at 300 K. Another order, even of nearly the same energy, can halve or double a heavy mass.", "Values are capped at 50 mₑ. A heavier mass is only rough, and the interpolation's noise can make it far too light.", "Coordinates of k are in the reciprocal axes of the conventional cell.", "The remaining notes are on the crystal's structure and ground state.", "Where the moments lie on non-metals, the gap in r²SCAN can be far narrower than a hybrid functional's.", "r²SCAN can choose the wrong magnetic order, or give one to a crystal that really has none."], "caution": "Some of these results are doubtful; see the notes after them.", "structure": {"cell": {"a": 5.469, "b": 8.706, "c": 10.029, "beta": 121.5}, "sites": [["Zn", "4e", 0.1134, 0.2368, 0.0828], ["Se", "4e", 0.2455, 0.5993, 0.2621], ["O", "4e", 0.0111, 0.5931, 0.3177], ["O", "4e", 0.1716, 0.7407, 0.1372], ["O", "4e", 0.2397, 0.0651, 0.6828], ["O", "4e", 0.4317, 0.1311, 0.0861], ["O", "4e", 0.4766, 0.5676, -0.0004]], "relaxed_in": "r²SCAN", "starting_structure": "a calculated one from the Alexandria database"}, "values": {"electron_mass_mₑ": "over 50", "electron_masses_by_direction_mₑ": {"at 2° from [10−1]": "over 50", "along b": "over 50", "at 22° from the normal to the bc plane": "over 50"}, "electron_density_of_states_mass_mₑ": 16, "effective_density_of_conduction_states_at_300_K_per_cm3": 1.6e+21, "conduction_bottom_at": "zone-boundary point k = (0.5, 0, 0)", "distance_to_the_next_conduction_band_of_its_spin_eV": 0.0, "distance_to_the_conduction_bottom_of_the_other_spin_eV": 0.32, "hole_mass_mₑ": "over 50", "hole_masses_by_direction_mₑ": {"along b": "over 50", "at 12° from c": "over 50", "at 12° from the normal to the bc plane": "over 50"}, "hole_density_of_states_mass_mₑ": 21, "effective_density_of_valence_states_at_300_K_per_cm3": 2.5e+21, "valence_top_at": "Γ", "distance_to_the_next_valence_band_of_its_spin_eV": 0.0, "distance_to_the_valence_top_of_the_other_spin_eV": 0.41}, "ground_state": {"method": "r²SCAN", "program": "dft", "energy_above_hull_meV_per_atom": 46, "magnetic_order": "ferromagnetic", "kind_of_order_is_decided_in_this_method": false}, "notes_on_the_results": {"notes": ["Electrons, whose edge lies at the zone-boundary point k = (0.5, 0, 0): 86 mₑ at 2° from [10−1], 110 along b and 180 at 22° from the normal to the bc plane, with a harmonic mean of 110. Their density-of-states mass, that of one band with both spins which would hold as many carriers as all their valleys do, is 15.9 mₑ. At the edge's own wavevector, the next band of its spin lies 0.05 eV higher. Among the states within 0.1 eV of the edge, that vertical distance falls to zero. The other spin's edge lies about 0.32 eV higher.", "Holes, whose edge lies at Γ: 81 mₑ along b, 85 at 12° from c and 260 at 12° from the normal to the bc plane, with a harmonic mean of 110. Their density-of-states mass, that of one band with both spins which would hold as many carriers as all their valleys do, is 21.4 mₑ. At the edge's own wavevector, the next band of its spin lies 0.04 eV lower. Among the states within 0.1 eV of the edge, that vertical distance falls to zero. The other spin's edge lies about 0.41 eV lower.", "HSE06 puts the conduction bottom at Γ, so the electrons' masses may differ from these.", "The interpolation failed our checks on a uniform k-mesh of 128 points, so these masses are from one of 350, with any finer points near the band edges.", "A check of the slopes at some points suggests that the interpolation makes the holes about 13% too heavy.", "The remaining notes are on the crystal's structure and ground state.", "The magnetic order is undecided, since the lowest states are too close to rank with confidence."], "on_the_method": {"known_error": "We have no test on magnets or on bands as narrow as its electrons' and holes', whose masses depend strongly on the functional, and whose real carriers often hop as small polarons."}}, "run_times": {"this_property": ["r²SCAN single point with band energies, 8 runs (28 atoms, 90 k-points, spin-polarised): from 33 s (bands at 46 k-points) to 84 s (bands at 320 k-points) on 16 vCPUs (AMD EPYC), summing to 8.1 min.", "BoltzTraP2, band interpolation and Boltzmann transport, 2 runs (28 atoms, 16 bands): 6 s (107 irreducible k-points) and 7 s (243 irreducible k-points) on 4 vCPUs (AMD EPYC).", "Together these used 2.2 vCPU-hours."]}}